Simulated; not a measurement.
{"formula": "La5S8", "space_group": "I-4", "property": "orbital make-up of the electronic states", "method": {"name": "r²SCAN+rVV10, with Löwdin's projections of the states", "program": "our DFT code", "known_error": "In our tests on 61 crystals, our DFT code and VASP agreed within 0.05 eV on a centre and 1 point on a share nine times in ten, but another choice of orbitals often changes a share by 10 to 60% of itself, and typically moves a centre by 0.1 eV, or by 0.3 for an early metal's d and 0.7 for a metal's p."}, "notes": ["Our DFT code projects the states on free atoms' orbitals, made orthogonal by Löwdin's method, and our own script averages over energy, so counts and shares are approximate.", "A shell's centre is the mean energy of the middle 80% of its filled states, over all its element's atoms, and its marks are the means around their 10% and 90% points. Its count includes its share of the bonds, so a formally empty shell has one too.", "Energies are from the Fermi level, and states are counted down to −12 eV, or −17 for La 5d and S 3p. A shell may have gaps between its marks, so its centre is a mean and needn't be a level. Weight in a distant band can pull a mark far out, and the centre too.", "Densities of states are of both spins, and are converged to about 5%, except beside narrow peaks and in dips. Those at the Fermi level are averaged over about 0.1 eV, so beside a steep edge they take in its tail.", "The rest of the states lies in shells that aren't named, such as most elements' outer s, or in no orbital, as between the atoms. Most metals' empty p shells aren't projected on, so their neighbours' counts and shares take in part of that weight.", "The d shell of La is wide enough to take in part of the neighbours' states, so its weight in the filled states and at the Fermi level can be too high.", "The f shell of La is empty in the free atom, so its count is mixed in from other states, and its weight in the filled states and at the Fermi level depends much on the projection."], "caution": "The crystal's structure or ground state is in some doubt; see the notes after the results.", "structure": {"cell": {"a": 8.729, "c": 8.704}, "sites": [["La", "2a", 0, 0, 0], ["La", "8g", 0.132, 0.2535, 0.3843], ["S", "8g", 0.0699, 0.1599, 0.7017], ["S", "8g", 0.0811, 0.3183, 0.0635]], "relaxed_in": "r²SCAN+rVV10", "starting_structure": "a calculated one from the Materials Project"}, "values": {"filled_shells": {"La 5d": {"electrons_per_atom": 1.8, "centre_eV": null, "lower_mark_eV": null, "upper_mark_eV": -1.0}, "La 4f": {"electrons_per_atom": 0.2, "centre_eV": -1.49, "lower_mark_eV": -5.0, "upper_mark_eV": -0.4}, "S 3p": {"electrons_per_atom": 4.7, "centre_eV": -1.95, "lower_mark_eV": -3.3, "upper_mark_eV": -0.6}}, "states_at_the_fermi_level_per_eV_per_atom": 0.57, "mean_states_per_eV_per_atom_in_ranges_from_the_fermi_level": {"−1.5 to 0 eV": 0.85, "−0.3 to 0 eV": 0.32, "0 to 0.3 eV": 0.25, "0 to 1.5 eV": 0.05}, "shares_at_the_fermi_level_percent": {"S 3p": 83, "La 5d": 11, "La 4f": 4, "the rest": 2}, "states_at_the_fermi_level_per_eV_per_atom_of_its_element": {"La 5d": 0.16, "La 4f": 0.065, "S 3p": 0.77}}, "ground_state": {"method": "r²SCAN+rVV10", "program": "our DFT code", "energy_above_hull_meV_per_atom": 117, "magnetic_order": "ferromagnetic", "kind_of_order_is_decided_in_this_method": false}, "notes_on_the_results": {"notes": ["Part of La 5d lies far down, among the s bands, which pull its lower mark down to −11.6 eV, and can pull its centre too, which comes out at −3.43 eV, so neither is given as a value.", "Within 1.5 eV of the Fermi level the density of states, per eV and atom and averaged over about 0.1 eV, is highest (1.48) at the lower end of that range. Within 1.5 eV of the Fermi level it is lowest (0.000) at +1.10 eV.", "The remaining notes are on the crystal's structure and ground state.", "Learned potentials relaxed some other structures of this formula and put them higher, and DFT didn't calculate them, so one may still be lower.", "The magnetic order is undecided, since the lowest states are too close to rank with confidence. DFT often gives a metal weak moments that the real one lacks, so this one's may not be real."]}, "run_times": {"this_property": ["Our DFT code, r²SCAN+rVV10 single point with density of states (13 atoms, 6×6×6 k-mesh, 11×11×11 k-mesh for the density of states, spin-polarised): 2.3 min on 16 vCPUs (AMD EPYC)."]}}